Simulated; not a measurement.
{"formula": "CaLaFeO4", "space_group": "C222_1", "property": "altermagnetism and spin splitting", "method": {"name": "r²SCAN+U (U = 2.5 eV on Fe)", "program": "dft", "known_error": "Its classing of a given order agreed with a second analysis for all 137 antiferromagnets in our tests, and r²SCAN overstated the largest splitting by 40% in the one metal that we set against photoemission (Yang et al., arXiv:2405.12575)."}, "notes": ["These values belong to the calculated collinear order, which may well not be the real one, and another order would have others.", "In the calculated order, spins are opposed in all of the Fe–Fe pairs at 3.83 Å and in none at 5.42 Å. The real crystal's pattern can be another.", "The remaining notes are on the crystal's structure and ground state.", "In our tests on oxides, the gap in r²SCAN with a U missed measured ones by 0.5 eV on average, and was about as often too wide as too narrow.", "r²SCAN+U can choose the wrong magnetic order, or give one to a crystal that really has none."], "caution": "Some of these results are doubtful; see the notes after them.", "values": {"is_altermagnet": true, "largest_spin_moment_within_a_sphere_μB": 3.86, "wave_type": "d", "mean_splitting_in_the_top_1_eV_of_filled_states_eV": 0.022, "mean_splitting_in_the_bottom_1_eV_of_empty_states_eV": 0.01, "largest_splitting_in_those_filled_states_eV": 0.11, "is_clearly_below_other_sorts_of_order": false, "best_other_order_less_best_altermagnet_meV_per_magnetic_atom": 0.2}, "structure": {"cell": {"a": 5.417, "b": 12.479, "c": 5.417}, "sites": [["Ca", "4b", 0, 0.1033, 0.25], ["La", "4b", 0, 0.3913, 0.25], ["Fe", "4b", 0, 0.7544, 0.25], ["O", "4b", 0, 0.5784, 0.25], ["O", "4b", 0, 0.9196, 0.25], ["O", "8c", 0.2149, 0.2438, 0.4641]], "relaxed_in": "r²SCAN+U (U = 2.5 eV on Fe)", "starting_structure": "a calculated one from the Materials Project"}, "ground_state": {"method": "r²SCAN+U", "program": "dft", "energy_above_hull_meV_per_atom": 66, "magnetic_order": "antiferromagnetic"}, "notes_on_the_results": {"notes": ["It is an altermagnet, of d-wave type. No translation or inversion takes one spin's atoms to the other's, but a twofold rotation does. So the two spins' bands are split, with a sign that changes across two surfaces through Γ. Of the orders that were searched, the best that isn't an altermagnet lies within 0.5 meV per Fe of it, which is too close to rank. That compares the best order of each sort on the structure and k-points of the search's rougher runs, and so leaves out what each gains by relaxing. The two oppose about the same shares of the near pairs of spins, so a list of orders by those shares may show them as one. An order that alternates from cell to cell is no altermagnet. For each of the 5 distinct ways to double the cell, the one that is most like this order was also run, with no atom moved from this order's own relaxed structure. The lowest of those, which alternates across the (010) planes, lies within 0.5 meV per Fe of it, which is too close to rank. The energy that is given for the best other order counts the lowest of the doubled cells too.", "The splittings leave out spin–orbit coupling, and are between each band and the same band of the other spin at its k-point. A mean splitting is over a mesh of 1,009 k-points that is skewed to keep off the planes where symmetry allows no splitting. The largest splitting found in the top 1 eV of the filled states is 0.11 eV, between −0.66 and −0.55 eV from the valence top, at a point near k = (0.21, 0.96, 0.38). Bands are paired in order of energy, which understates a splitting where they cross. Here k is in the reciprocal axes of the conventional cell."]}, "run_times": {"this_property": ["r²SCAN+U single point with band energies (14 atoms, 200 k-points, bands at 504 k-points, spin-polarised): 66 s on 16 vCPUs (AMD EPYC).", "r²SCAN+U single point, 6 runs (spin-polarised): from 18 s to 70 s (both of those: 28 atoms, 96 k-points) on 16 vCPUs, summing to 3.5 min.", "Together these used 74 vCPU-minutes."]}}